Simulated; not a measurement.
{"material": "amorphous SiO₂/largely crystalline HfO₂ with an oxide layer of 75% Th and 25% Ge", "family": "dipole layers between amorphous silica and largely crystalline hafnia", "design": {"dopant": "Ge", "codopant": "Th", "share": 75}, "added_cations_1e14_per_cm2": {"Ge": 1.81, "Th": 5.44}, "method": "Learned potentials made this structure. NEP89 quenched the two films, and PET-MAD relaxed them, and then, with every mass set to 25 u, melted the middle of the stack at 5000 K, held it at 3200 K for 4.5 ps, cooled it to 1400 K in 9 ps and then to 100 K, and relaxed it. r²SCAN at 500 eV (PAW, Γ point, dipole correction) then relaxed it for up to 12 steps, towards 0.12 eV/Å. Atoms tagged 0 stayed where the potentials put them, and those tagged 2 moved as one body. The undoped stacks' and crystalline oxides' values were calculated beforehand in the DFT code, with the same PAW files. A threshold shift is the vacuum step of a blank, which is the same stack with a layer of HfO₂, less this stack's.", "check_against_measurements": "This method missed its check: for six elements, differences between mean shifts were 0.32 V off, where 0.25 was allowed and predicting no change gives 0.44. That supports a large change's direction, and not its size. The other quantities are unchecked. No measured shift was compared for Ge. No measured shift was compared for Th.", "limits": "There is no silicon channel, gate metal or fixed charge, and the layer was put at the interface by hand. The potentials have no explicit long-range electrostatics. PET-MAD's energies favour large dipoles more than r²SCAN's do, so it probably exaggerates differences between layers. The slab's free faces can set its gap. The melt's height is fixed by an assumed volume for each oxide, which the added thickness mostly repeats.", "note": "This is one small glass. Its step scatters from glass to glass by 0.6 to 1.2 V, depending on the layer, so only the mean of many is a prediction. A state's shares are as the DFT code divides it among the atoms, and another division would give other shares.", "zero_of_the_shifts": "The blank only adds HfO₂ to HfO₂, which should shift nothing, yet its vacuum step lies 0.26 ± 0.05 V from that of the stack with no layer, for an unknown cause. So the zero of these shifts is unsure by about that much, and those from the blank were mostly more negative than the measured ones.", "threshold_shift_of_all_cells_V": {"mean": -0.305, "standard_error": 0.062, "cells": 126, "mean_from_the_stack_with_no_layer": -0.036}, "r2SCAN": {"vacuum_step_hafnia_less_silica_eV": -2.314, "slab_gap_eV": 3.845, "highest_filled_state_shares": {"Si": 0.02, "O": 0.93, "Hf": 0.01, "Th": 0.04, "Ge": 0.0}, "lowest_empty_state_shares": {"Si": 0.02, "O": 0.51, "Hf": 0.32, "Th": 0.08, "Ge": 0.06}, "threshold_shift_V": 0.473, "largest_force_left_eV_per_angstrom": 0.112, "dopants": {"Ge": {"effective_coordination_number": 3.98, "oxygen_bond_angstrom": 1.759, "share_of_its_oxygens_on_Si": 0.62, "share_of_its_oxygens_on_Hf": 0.25}, "Th": {"effective_coordination_number": 5.7, "oxygen_bond_angstrom": 2.339, "share_of_its_oxygens_on_Si": 0.32, "share_of_its_oxygens_on_Hf": 0.68}}, "Si_O_Si_bridges": 39, "oxygens_on_one_Si": 18, "O_O_bonds": 0}, "structure_from_the_learned_potentials": {"cell_angstrom": [10.5, 10.5, 30.0], "elements": "Si O O O O Si Si O O O Si O Si O O Si Si O Si Si O O O O O O O Si O O Si O O O O O O O Si O Si Si O O Si O Si O O O O Si O O O O Si O O O Si O O Si O O Si O O Si Si Si O O O O Hf O O Hf Hf O O O O O Hf O O O O O Hf O O O Hf O O O O O O Hf O O Hf Hf Hf O O O O O Hf O O Hf Hf Hf O O Hf O O Hf O O O O Hf Hf O O Hf O Hf O Hf Hf O Hf Hf O O O Th O O Th O O O O O Th O O Ge O O Th O O O Th Ge Th", "tags": "111110100100100011010101010011010011110010011010100100100001111001011011112111211211121112121122212211112122121221111112222221212122112222122222111111111111111111111111", "positions_angstrom": [[2.019, 1.667, 16.992], [5.569, 0.414, 18.809], [1.26, 8.686, 12.144], [10.054, 4.058, 14.519], [7.756, 1.688, 11.227], [1.683, 9.349, 6.058], [9.225, 6.8, 9.794], [3.358, 4.165, 8.654], [4.925, 0.256, 5.816], [8.793, 8.031, 10.776], [9.61, 0.079, 6.243], [5.833, 0.377, 8.283], [3.632, 1.577, 11.598], [0.012, 7.313, 8.935], [5.95, 8.423, 5.487], [5.747, 9.278, 8.553], [8.152, 2.744, 10.074], [3.671, 2.977, 12.438], [7.364, 8.308, 6.331], [5.768, 8.215, 11.4], [2.105, 6.207, 7.902], [0.752, 4.101, 12.259], [8.967, 1.576, 6.065], [8.092, 6.836, 13.169], [4.511, 8.769, 7.607], [5.411, 9.0, 10.062], [7.072, 8.589, 7.914], [4.584, 9.181, 6.013], [9.706, 3.206, 10.333], [2.423, 0.592, 12.028], [1.116, 0.447, 8.364], [5.01, 0.808, 11.889], [8.209, 4.13, 6.755], [3.106, 8.949, 5.335], [9.214, 7.425, 16.176], [4.492, 8.166, 12.379], [6.931, 9.038, 12.206], [6.275, 6.715, 11.114], [8.014, 2.541, 6.987], [8.266, 6.064, 8.655], [8.321, 8.206, 12.341], [0.682, 6.831, 7.53], [0.907, 7.991, 6.452], [9.217, 4.594, 16.941], [4.323, 7.157, 13.617], [1.533, 2.036, 8.349], [9.482, 0.202, 13.485], [8.243, 2.182, 8.559], [1.332, 4.853, 9.902], [2.145, 10.183, 7.37], [6.48, 2.259, 6.579], [1.159, 10.236, 11.508], [10.131, 0.107, 7.8], [10.202, 5.732, 6.874], [9.301, 9.067, 13.33], [7.892, 6.78, 6.162], [8.597, 5.654, 7.106], [3.987, 2.076, 7.389], [8.492, 9.428, 5.923], [9.617, 5.703, 10.913], [0.87, 4.738, 13.71], [3.692, 6.137, 10.241], [7.003, 3.891, 10.135], [5.31, 1.259, 7.02], [0.48, 10.253, 5.364], [3.56, 1.987, 10.021], [3.064, 2.584, 8.587], [1.16, 10.32, 9.886], [2.776, 7.346, 14.007], [2.675, 5.5, 9.222], [1.316, 7.824, 13.536], [0.104, 4.434, 10.819], [3.695, 0.307, 20.921], [7.061, 2.734, 20.928], [1.904, 9.368, 22.851], [3.142, 2.797, 16.833], [3.981, 4.189, 18.189], [2.153, 4.32, 14.518], [8.903, 9.368, 22.849], [7.329, 4.083, 17.896], [1.966, 6.306, 20.224], [3.655, 9.041, 24.664], [4.091, 5.217, 16.436], [4.046, 2.807, 19.798], [10.303, 1.062, 14.659], [1.9, 1.395, 22.649], [6.558, 1.574, 12.806], [2.001, 4.537, 18.884], [7.934, 2.128, 18.5], [5.403, 4.116, 22.849], [7.131, 5.783, 21.096], [8.904, 4.119, 22.853], [6.933, 9.329, 19.256], [5.793, 8.52, 17.751], [3.653, 1.348, 24.604], [0.152, 6.601, 24.614], [3.655, 10.48, 23.133], [5.701, 3.04, 17.202], [7.154, 6.599, 24.609], [1.905, 4.119, 22.848], [0.257, 5.442, 21.038], [8.46, 7.976, 19.579], [5.289, 7.543, 14.864], [5.468, 1.612, 20.526], [0.156, 3.79, 24.663], [10.356, 2.875, 19.752], [5.403, 7.895, 24.239], [0.153, 10.482, 23.134], [10.466, 4.438, 18.46], [7.152, 3.79, 24.665], [0.033, 0.566, 20.942], [0.153, 9.043, 24.662], [8.901, 1.396, 22.653], [2.041, 8.23, 20.152], [5.307, 6.337, 20.45], [8.634, 4.756, 19.364], [3.308, 8.52, 16.715], [8.712, 1.757, 20.438], [8.967, 6.312, 20.546], [8.903, 7.896, 24.24], [8.905, 6.647, 22.655], [3.655, 6.599, 24.611], [5.403, 2.644, 24.239], [5.401, 1.394, 22.653], [0.153, 1.349, 24.606], [4.981, 7.009, 16.727], [7.152, 9.041, 24.664], [2.243, 0.531, 15.861], [5.401, 6.642, 22.656], [7.29, 0.136, 20.827], [8.904, 2.644, 24.239], [1.903, 7.896, 24.243], [5.506, 1.52, 14.816], [8.246, 9.82, 17.75], [0.154, 5.234, 23.14], [5.404, 9.366, 22.847], [3.654, 5.233, 23.138], [7.154, 1.348, 24.61], [9.648, 8.277, 17.82], [7.154, 5.231, 23.138], [1.902, 6.647, 22.658], [1.904, 2.644, 24.235], [7.155, 10.482, 23.136], [3.653, 3.79, 24.663], [8.161, 2.611, 15.855], [0.826, 9.222, 17.511], [5.304, 4.764, 11.171], [2.18, 0.911, 18.433], [3.842, 6.646, 18.801], [1.808, 1.895, 20.436], [5.777, 4.936, 18.988], [5.445, 8.317, 20.286], [10.338, 0.476, 12.125], [4.582, 5.588, 13.297], [0.923, 8.821, 14.765], [4.275, 3.584, 14.623], [3.616, 5.438, 21.056], [7.985, 0.664, 13.877], [9.862, 2.549, 15.497], [0.542, 2.519, 16.872], [0.481, 6.373, 13.641], [8.343, 5.831, 15.03], [0.064, 6.534, 18.797], [6.255, 3.522, 13.104], [6.75, 5.761, 16.611], [6.698, 1.053, 16.598], [1.877, 9.325, 16.116], [3.587, 9.241, 19.043]]}, "structure_after_r2SCAN": {"cell_angstrom": [10.5, 10.5, 30.0], "elements": "Si O O O O Si Si O O O Si O Si O O Si Si O Si Si O O O O O O O Si O O Si O O O O O O O Si O Si Si O O Si O Si O O O O Si O O O O Si O O O Si O O Si O O Si O O Si Si Si O O O O Hf O O Hf Hf O O O O O Hf O O O O O Hf O O O Hf O O O O O O Hf O O Hf Hf Hf O O O O O Hf O O Hf Hf Hf O O Hf O O Hf O O O O Hf Hf O O Hf O Hf O Hf Hf O Hf Hf O O O Th O O Th O O O O O Th O O Ge O O Th O O O Th Ge Th", "tags": "111110100100100011010101010011010011110010011010100100100001111001011011112111211211121112121122212211112122121221111112222221212122112222122222111111111111111111111111", "positions_angstrom": [[2.078, 1.828, 16.895], [5.617, 0.595, 18.722], [1.29, 8.698, 12.094], [10.136, 4.105, 14.431], [7.751, 1.636, 11.201], [1.683, 9.349, 6.058], [9.225, 6.806, 9.784], [3.358, 4.165, 8.654], [4.925, 0.256, 5.816], [8.824, 8.061, 10.753], [9.61, 0.079, 6.243], [5.833, 0.377, 8.283], [3.613, 1.613, 11.606], [0.012, 7.313, 8.935], [5.95, 8.423, 5.487], [5.747, 9.278, 8.553], [8.174, 2.721, 10.081], [3.662, 3.018, 12.433], [7.364, 8.308, 6.331], [5.786, 8.256, 11.37], [2.105, 6.207, 7.902], [0.86, 4.199, 12.201], [8.967, 1.576, 6.065], [8.078, 6.848, 13.088], [4.511, 8.769, 7.607], [5.386, 9.057, 10.062], [7.072, 8.589, 7.914], [4.584, 9.181, 6.013], [9.721, 3.174, 10.402], [2.386, 0.648, 12.041], [1.116, 0.447, 8.364], [4.977, 0.82, 11.914], [8.209, 4.13, 6.755], [3.106, 8.949, 5.335], [9.268, 7.721, 16.241], [4.521, 8.215, 12.357], [6.954, 9.088, 12.172], [6.295, 6.773, 11.034], [8.014, 2.541, 6.987], [8.266, 6.064, 8.655], [8.331, 8.234, 12.301], [0.682, 6.831, 7.53], [0.907, 7.991, 6.452], [9.341, 4.783, 16.867], [4.386, 7.212, 13.597], [1.533, 2.036, 8.349], [9.486, 0.19, 13.502], [8.243, 2.182, 8.559], [1.296, 4.83, 9.812], [2.145, 10.183, 7.37], [6.48, 2.259, 6.579], [1.156, 10.259, 11.496], [10.131, 0.107, 7.8], [10.202, 5.732, 6.874], [9.301, 9.048, 13.361], [7.892, 6.78, 6.162], [8.597, 5.654, 7.106], [3.987, 2.076, 7.389], [8.492, 9.428, 5.923], [9.619, 5.706, 10.903], [0.957, 4.796, 13.663], [3.653, 6.122, 10.286], [7.065, 3.9, 10.135], [5.31, 1.259, 7.02], [0.48, 10.253, 5.364], [3.559, 1.992, 10.023], [3.064, 2.584, 8.587], [1.162, 10.331, 9.883], [2.82, 7.318, 13.95], [2.675, 5.5, 9.222], [1.388, 7.872, 13.493], [0.112, 4.443, 10.788], [3.709, 0.595, 20.85], [7.075, 3.002, 20.766], [1.923, 9.677, 22.77], [3.214, 2.951, 16.761], [4.027, 4.329, 18.081], [2.238, 4.408, 14.478], [8.921, 9.677, 22.768], [7.387, 4.344, 17.783], [2.004, 6.618, 20.133], [3.673, 9.351, 24.582], [4.116, 5.425, 16.397], [4.101, 3.049, 19.742], [10.32, 1.066, 14.663], [1.918, 1.704, 22.568], [6.565, 1.548, 12.781], [2.07, 4.758, 18.807], [8.027, 2.372, 18.4], [5.422, 4.426, 22.768], [7.143, 6.043, 21.006], [8.923, 4.429, 22.771], [7.006, 9.539, 19.223], [5.99, 8.617, 17.722], [3.671, 1.658, 24.522], [0.171, 6.91, 24.533], [3.673, 10.79, 23.052], [5.768, 3.244, 17.169], [7.172, 6.909, 24.528], [1.923, 4.429, 22.766], [0.284, 5.708, 20.957], [8.577, 8.267, 19.575], [5.315, 7.673, 14.837], [5.512, 1.826, 20.438], [0.174, 4.099, 24.581], [10.393, 3.167, 19.701], [5.422, 8.205, 24.158], [0.171, 10.792, 23.052], [10.529, 4.736, 18.421], [7.17, 4.099, 24.583], [0.056, 0.854, 20.858], [0.171, 9.353, 24.581], [8.92, 1.705, 22.571], [2.047, 8.541, 20.114], [5.322, 6.613, 20.356], [8.655, 5.072, 19.241], [3.489, 8.76, 16.627], [8.757, 2.026, 20.319], [8.989, 6.57, 20.483], [8.921, 8.205, 24.159], [8.923, 6.956, 22.574], [3.673, 6.909, 24.53], [5.421, 2.954, 24.158], [5.419, 1.704, 22.572], [0.171, 1.659, 24.524], [5.135, 7.13, 16.695], [7.17, 9.35, 24.582], [2.347, 0.705, 15.762], [5.42, 6.952, 22.574], [7.304, 0.408, 20.774], [8.922, 2.954, 24.157], [1.921, 8.206, 24.162], [5.559, 1.632, 14.804], [8.36, 10.116, 17.77], [0.172, 5.544, 23.059], [5.423, 9.676, 22.766], [3.673, 5.543, 23.057], [7.172, 1.658, 24.529], [9.78, 8.592, 17.828], [7.172, 5.541, 23.056], [1.92, 6.956, 22.577], [1.922, 2.954, 24.154], [7.173, 10.792, 23.055], [3.672, 4.1, 24.582], [8.235, 2.785, 15.764], [1.025, 9.398, 17.439], [5.356, 4.792, 11.122], [2.227, 1.132, 18.366], [3.806, 7.032, 18.79], [1.859, 2.174, 20.349], [5.783, 5.33, 18.77], [5.48, 8.592, 20.24], [10.317, 0.451, 12.13], [4.722, 5.659, 13.282], [1.055, 8.933, 14.689], [4.379, 3.688, 14.557], [3.642, 5.718, 20.98], [7.998, 0.67, 13.909], [9.928, 2.614, 15.413], [0.606, 2.621, 16.771], [0.508, 6.437, 13.665], [8.625, 6.061, 14.985], [0.171, 6.816, 18.742], [6.252, 3.498, 12.989], [6.866, 5.85, 16.393], [6.81, 1.233, 16.567], [2.03, 9.487, 16.003], [3.621, 9.451, 18.943]]}, "run_times": ["melt and quench of 2 cells with the learned potential PET-MAD, 64 runs (168 atoms): 3,576 to 6,918 s each on 4 vCPUs (AMD EPYC, Intel Xeon).", "r²SCAN relaxation, 127 runs (168 atoms): 183 to 1,219 s each on 16 vCPUs (AMD EPYC, Intel Xeon).", "HSE06 single point, 4 runs (168 atoms): 518 to 1,259 s each on 16 vCPUs (AMD EPYC, Intel Xeon)."]}